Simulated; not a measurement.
{"formula": "BaSrPdO3", "space_group": "Imm2", "property": "Raman spectrum", "method": {"name": "harmonic modes at Γ, from force constants, Born charges and Raman tensors by perturbation theory in r²SCAN, with Placzek's formula for a powder's areas at 532 nm and 300 K, off resonance", "program": "The DFT code, with our own scripts for the modes, their symmetries and their areas", "known_error": "In our tests on 40 insulators, half of 110 measured Raman lines were met within 1.4%, and nine in ten within 7%; the line of largest area was the one that is measured strongest in 8 of 10 crystals (whose spectra we took from memory), and no efficiency was set against a measured one."}, "notes": ["Strongest means of largest area. Widths aren't calculated, and a narrow line may stand taller.", "Only a few kinds of bond are examined in naming a mode's motion, so it may also stretch others.", "Stability away from Γ wasn't calculated."], "caution": "Some of these results are doubtful; see the notes after them.", "structure": {"cell": {"a": 3.7, "b": 4.05, "c": 13.061}, "sites": [["Ba", "2a", 0, 0, 0], ["Sr", "2a", 0, 0, 0.2926], ["Pd", "2a", 0, 0, 0.6457], ["O", "2a", 0, 0, 0.486], ["O", "2a", 0, 0, 0.8016], ["O", "2b", 0, 0.5, 0.6596]], "relaxed_in": "r²SCAN", "starting_structure": "a calculated one, made by putting other elements into a structure from the Materials Project or the Crystallography Open Database and relaxing it with the learned potential PET-OMat"}, "values": {"lines_allowed_by_symmetry": 15, "strongest_line_cm-1": 319, "strongest_line_percent_of_area": 40, "strongest_line_efficiency_1e-9_per_cm_per_sr": 1800, "total_efficiency_1e-9_per_cm_per_sr": 4500, "lines": [{"frequency_cm-1": 53, "symmetry": "B1", "area_percent_of_strongest": "<1", "kinetic_energy_and_motion": "Pd 38%, O 34%, Sr 26%"}, {"frequency_cm-1": 101, "symmetry": "B2", "area_percent_of_strongest": "<1", "kinetic_energy_and_motion": "Sr 58%, Ba 41%"}, {"frequency_cm-1": 102, "symmetry": "B1", "area_percent_of_strongest": "<1", "kinetic_energy_and_motion": "Ba 55%, Sr 32%"}, {"frequency_cm-1": 122, "symmetry": "B2", "area_percent_of_strongest": "<1", "kinetic_energy_and_motion": "Pd 46%, Ba 20%, Sr 19%"}, {"frequency_cm-1": 162, "symmetry": "A1", "area_percent_of_strongest": 2, "kinetic_energy_and_motion": "Ba 53%, Pd 38%"}, {"frequency_cm-1": 169, "symmetry": "B1", "area_percent_of_strongest": 2, "kinetic_energy_and_motion": "O 83%"}, {"frequency_cm-1": 184, "symmetry": "A1", "area_percent_of_strongest": 37, "kinetic_energy_and_motion": "Sr 74%"}, {"frequency_cm-1": 203, "symmetry": "B1", "area_percent_of_strongest": 7, "kinetic_energy_and_motion": "O 75%, Sr 19%"}, {"frequency_cm-1": 252, "symmetry": "B1", "area_percent_of_strongest": 5, "kinetic_energy_and_motion": "O 88%"}, {"frequency_cm-1": 266, "symmetry": "B2", "area_percent_of_strongest": 7, "kinetic_energy_and_motion": "O 97%"}, {"frequency_cm-1": 319, "symmetry": "A1", "area_percent_of_strongest": 100, "kinetic_energy_and_motion": "O 92%"}, {"frequency_cm-1": 319, "symmetry": "B2", "area_percent_of_strongest": 37, "kinetic_energy_and_motion": "O 88%"}, {"frequency_cm-1": 429, "symmetry": "A1", "area_percent_of_strongest": 4, "kinetic_energy_and_motion": "O 86%; stretches Pd–O"}, {"frequency_cm-1": 517, "symmetry": "A1", "area_percent_of_strongest": 41, "kinetic_energy_and_motion": "O 99%; stretches Pd–O"}, {"frequency_cm-1": 555, "symmetry": "B2", "area_percent_of_strongest": 3, "kinetic_energy_and_motion": "O 87%; stretches Pd–O"}], "optical_modes_by_where_symmetry_allows_them": {"Raman and infrared": "5A1 + 5B1 + 5B2"}, "mean_electronic_permittivity": 5.39}, "ground_state": {"method": "r²SCAN", "program": "dft", "energy_above_hull_meV_per_atom": 15, "magnetic_order": "none"}, "notes_on_the_results": {"notes": ["A spectrum might not resolve the strongest and the line at 319.2 cm⁻¹. As one line, they would have an efficiency of 2497 × 10⁻⁹ per cm and steradian, but only vibrations that symmetry makes equal count as one line here.", "In the vibration at 319 cm⁻¹, with the largest move of an atom taken as 0.1 Å, the first-order changes of length include 0.00 to +0.07 Å for Sr–O (2.53 to 2.75 Å long, and changing most at 2.54) and −0.07 to 0.00 Å for Ba–O (2.59 to 2.79 Å long, and changing most at 2.79).", "For the three strongest lines, the sites with at least 15% of the kinetic energy are: O3 (92%) in the A1 line at 319 cm⁻¹; O2 (76%) and O1 (23%) in the A1 line at 517 cm⁻¹; O2 (57%) and O1 (29%) in the B2 line at 319 cm⁻¹. An element's sites are numbered in the structure's order.", "With a least direct gap of only 0.95 eV in r²SCAN, the Raman strengths are rough, and in our test a gap of 1.2 eV gave ZnO the wrong strongest line. They grow fast as a gap narrows, so any error in the gap shows in them, and a laser of 2.33 eV that is near the real gap, or above it, gives other strengths, by resonance.", "Polar modes are given at their transverse frequencies, with only the Raman area that is scattered within about 15 cm⁻¹ of those. Their longitudinal and oblique waves scatter at other frequencies, up to 645 cm⁻¹, and are left out of the lines, the total and the shares.", "The remaining notes are on the crystal's structure and ground state.", "In our tests on compounds of Rh, Ir, Pd, Pt or Au with oxygen or a halogen, so narrow a gap in r²SCAN was typically 45 to 65% narrower than HSE06's, which may itself be too wide."]}, "run_times": {"this_property": ["r²SCAN DFPT Γ-point phonons, permittivity and Born charges with their ground state (6 atoms, 240 k-points, further k-points of its own for the field's response): 41 s on 16 vCPUs (AMD EPYC).", "r²SCAN DFPT Raman tensors and χ⁽²⁾ with their ground state (6 atoms, 6×6×6 k-mesh, 13×13×13 k-mesh for the density and further k-points of its own for the field's response): 6.7 min on 16 vCPUs (Intel Xeon).", "Together these used 2.0 vCPU-hours."]}}